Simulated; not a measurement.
{"formula": "NbSeI3", "space_group": "C2/c", "property": "Bader charges", "method": {"name": "r²SCAN+rVV10, with Bader's analysis of the density", "program": "our DFT code", "known_error": "In our tests on over 100 crystals, our DFT code's and VASP's mean charges of an element differed by 0.01 e in the median, and by about 0.3 e at most, in perchlorates, where our DFT code's match a calculation with all the electrons."}, "notes": ["A Bader charge is not an oxidation state: in a salt it's usually smaller, and in an alloy it also counts how the atoms share the space.", "Our own script averages the atoms' charges, and gives any maximum of the density on a bond between two like atoms of a non-metal or metalloid to those atoms.", "The values leave out spin–orbit coupling."], "caution": "The crystal's structure or ground state is in some doubt; see the notes after the results.", "structure": {"cell": {"a": 7.122, "b": 14.005, "c": 13.749, "beta": 99.65}, "sites": [["Nb", "8f", 0.0678, 0.0611, 0.1568], ["Se", "8f", 0.1541, 0.1919, 0.2952], ["I", "8f", 0.1263, 0.3525, 0.9088], ["I", "8f", 0.1564, 0.1015, 0.5338], ["I", "8f", 0.2551, 0.0555, 0.8085]], "relaxed_in": "r²SCAN+rVV10", "starting_structure": "a calculated one from the Materials Project"}, "values": {"mean_charges_e": {"Nb": 1.52, "Se": -0.27, "I": -0.42}, "mean_basin_volumes_Å3": {"Nb": 14.2, "Se": 27.8, "I": 42.3}}, "ground_state": {"method": "r²SCAN+rVV10", "program": "our DFT code", "energy_above_hull_meV_per_atom": 2, "magnetic_order": "none"}, "notes_on_the_results": {"notes": ["The remaining notes are on the crystal's structure and ground state.", "At its size, the gap in r²SCAN+rVV10 is typically 20 to 40% too narrow, by our tests, and can be under half the real one."]}, "run_times": {"this_property": ["Our DFT code, r²SCAN+rVV10 single point with Bader charges (20 atoms, 75 k-points): 34 s on 16 vCPUs (AMD EPYC)."]}}